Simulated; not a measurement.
{"property": "binding of a point defect to a dislocation", "host": "SiC", "host_structure": "zinc-blende", "dislocation": "perfect screw dislocation", "burgers_vector": "1/2⟨110⟩, 3.08 Å long", "line": "⟨110⟩", "form": "glide set, reconstructed with a double period, which in r²SCAN lies 0.05 eV/Å above the lowest form found", "defect": "F in place of C", "series": ["Substitutes for C, and its vacancy, at the perfect screw dislocation (glide set) in 3C-SiC, by defect", "F in place of C at the dislocations of 3C-SiC, by dislocation"], "definition": "The defect's energy in the perfect crystal less that at its best place found at the core, each over the same cell without it, so that a positive value means attraction. The defect is defined by the atoms added and removed, and may take any shape. The main value has the Fermi level at the middle of each method's own gap, and on each side the charge that HSE06 makes stable there, among those found. The cores' own bands keep their filling.", "cell": "A periodic cell of 576 atoms, 12.3 Å long along the line, has two straight dislocations of opposite sign. Each lies 15 Å from the nearest other, and the cell was strained to cancel its mean stress, except along the line. They were begun undissociated, and the cell is too small for widely split partials. One dislocation takes the defect.", "method": "Plane-wave PAW DFT in our DFT code, at 0 K, with no vibrations or spin–orbit coupling. Every run has a cutoff of 330 eV (the middle of its fade, and below the program's default for many elements) and Gaussian smearing of 0.01 eV. r²SCAN relaxed the structures, at its own lattice. The values in HSE06 and a dielectric-dependent r²SCAN hybrid (15.3% exact exchange, which is 1/ε∞ in r²SCAN) are single points on those. Each supercell's energy follows our DFT code's search for lower electronic states, magnetic ones included. The reference is a perfect supercell of 576 atoms with the same length along the line. Forces are under 0.02 eV/Å, at the k-point (¼, ¼, ¼). Charged cells have Kumagai and Oba's correction, with r²SCAN's static permittivity (a mean of 9.8), and the two cells are aligned by the potential at the atoms farthest from the cores. A charge counts only where our own test finds its carriers bound to the defect, and not spread through the cell or along a core. A carrier that only a hybrid's own relaxation would trap is missed.", "search": "At the core the learned potential PET-MAD made 61 relaxations, from unlike sites and from random leaps. At each charge of the main search another learned potential relaxed 41 starts. DFT relaxed 25 structures: the lowest of those and some sites picked for their strain or bonding, and at other charges its own lowest and some with a bond opened. The perfect crystal was searched likewise, with 13 in DFT.", "known_errors": "This kind of calculation missed its small check against measurements. In Si, r²SCAN binds neutral O 44% and neutral B 90% more strongly than measured, and neutral Au 53% more weakly, though measurements average over sites. A weaker check of sites, mostly against images of nitride alloys, passed with 9 of 10: in eight cases in GaN, AlN and diamond (four from one experiment) r²SCAN puts the solute on the observed side of the core, as its size alone would, and in GaN it picks the dislocation that gathers more Al, but not the one that gathers more Mg. Binding energies in other hosts, and the charge levels, are unchecked. In 15 repeats, a cell with 1.8 times the atoms changed r²SCAN's binding by 0.025 eV (3%) on average, and by up to 0.08 eV (20%) for a charged dopant in GaAs. In 5, a longer line changed it by 0.016 eV (1%) on average. In 29 random cases, two searches from different seeds, one twice as wide and neither with exchanges of atoms, gave main values within 0.05 eV in 25. For a vacancy and an interstitial in SiC they differed by 0.6 and 0.7 eV (19 and 66%). In 6 cases the energy at some charge differed by over 0.1 eV, so the other charges and the levels are less sure. On 67 bindings in 14 semiconductors, r²SCAN in VASP differed by 0.024 eV (2%) on average, and at most by 0.18 eV (43%), for Cu in InP. That leaves out five in which VASP ended in another spin state, and those in which it gave no value. In 58 tests of r²SCAN, PBEsol and RPBE on small cells, these settings gave forces within 0.5% of those at 600 eV with the default cores.", "doubts": ["Some of these results are doubtful; see the notes after them."], "charge": {"at_the_core": 2, "in_the_perfect_crystal": 2}, "binding_energy_eV": {"r²SCAN": 2.58, "HSE06": 2.42, "dielectric-dependent r²SCAN hybrid": 2.75}, "by_charge": {"+3": {"r²SCAN at the core": "2 Si at 1.78–1.86 Å, 0.0 μB", "r²SCAN in the perfect crystal": "2 Si at 1.86–2.31 Å, 0.0 μB", "binding_eV": {"r²SCAN": 2.32, "HSE06": 2.16}}, "+2": {"r²SCAN at the core": "2 Si at 1.78–1.85 Å, 1.0 μB", "r²SCAN in the perfect crystal": "1 Si at 1.79 Å, 1.0 μB", "binding_eV": {"r²SCAN": 2.58, "HSE06": 2.42}}, "+1": {"r²SCAN at the core": "2 Si at 1.78–1.86 Å, 0.0 μB", "r²SCAN in the perfect crystal": "2 Si at 1.78–1.79 Å, 0.0 μB", "binding_eV": {"r²SCAN": 2.51, "HSE06": 2.38}}, "0": {"r²SCAN at the core": "2 Si at 1.69–1.93 Å, 1.0 μB", "r²SCAN in the perfect crystal": "leaves electrons in a band"}, "−1": {"r²SCAN at the core": "2 Si at 1.69–1.87 Å, 0.0 μB", "r²SCAN in the perfect crystal": "leaves electrons in a band"}, "−3": {"r²SCAN at the core": "leaves electrons in a band", "r²SCAN in the perfect crystal": "not calculated"}}, "charge_levels": {"about": "Transitions between the charges that count, in eV above the perfect crystal's valence edge, so with no shallow, hydrogen-like ones. HSE06 has only the charges that r²SCAN makes stable, or nearly so, in or near its gap, at the core or in the crystal. The core's are given only within the window in which the clean core stays neutral, as judged by the clean array's bands and by opening a bond to trap two carriers.", "r²SCAN": {"crystal's_gap": 1.72, "in_the_perfect_crystal": {"+3/+2": 0.66, "+2/+1": 0.87}, "window": [0.28, 1.72], "at_the_core": {"+3/+2": 0.4, "+2/+1": 0.93, "+1/0": 1.28}, "binding_eV_with_the_Fermi_level_at_the_window's_ends": [2.32, 2.95]}, "HSE06": {"crystal's_gap": 2.23, "in_the_perfect_crystal": {"+3/+2": 1.09, "+2/+1": 1.24}, "window": [0.49, 2.23], "at_the_core": {"+3/+2": 0.83, "+2/+1": 1.28, "+1/0": 1.79, "0/−1": 2.14}, "binding_eV_with_the_Fermi_level_at_the_window's_ends": [2.16, 2.91]}}, "structures_in_r²SCAN": {"about": "Of the main states. Atoms are given in Å from the guest, with z along the line, and at the core y normal to {111}. The crystal's nearest neighbours are 1.89 Å apart. A Löwdin charge depends on its basis, and suits only a comparison of the two places.", "clean_core": {"period_ang": 6.16, "in_6.16_ang_of_line": {"rings_of_3_4_5_or_7_atoms": {"5": 4, "7": 8}, "atoms_without_their_four_usual_neighbours": {"C bonded to 1 C and 3 Si": 2, "Si bonded to 3 C and 1 Si": 2}}, "shortest_and_longest_bonds_ang": {"Si–C": [1.82, 2.04], "C–C": [1.68, 1.68], "Si–Si": [2.52, 2.52]}, "least_and_greatest_bond_angle_deg": [89, 128]}, "at_the_core": {"ang_from_the_core's_middle": 0.5, "clean_site's_Voronoi_volume_percent_over_the_crystal's": -5.7, "clean_site's_neighbours": {"C": 1, "Si": 3}, "electron's_potential_energy_at_the_clean_site_over_the_far_atoms'_eV": -0.74, "nearest_atoms": "2 Si at 1.78–1.85 Å", "ang_off_its_site": 0.48, "host_atoms_that_moved_over_0.3_bonds": 1, "Lowdin_charge_e": -0.39, "moment_added_to_the_cell_muB": 1.0, "guest's_Hirshfeld_moment_muB": 0.01, "charge_correction_eV": 0.37, "atoms": ["F 0.00 0.00 0.00", "Si -1.43 0.76 -0.75", "Si 1.75 0.61 0.07", "Si -0.19 -2.39 -0.64", "C -0.01 -0.25 2.77", "C 1.46 2.39 0.47", "C 2.37 -0.14 -1.57", "C -1.27 2.55 -0.55", "C 0.73 -2.64 0.97", "C 2.51 -0.13 1.52", "C -2.94 -0.03 -0.02", "Si -0.18 -2.03 2.50", "Si 0.53 3.07 -0.97"]}, "in_the_perfect_crystal": {"nearest_atoms": "1 Si at 1.79 Å", "ang_off_its_site": 0.31, "host_atoms_that_moved_over_0.3_bonds": 0, "Lowdin_charge_e": -0.43, "moment_added_to_the_cell_muB": 1.0, "guest's_Hirshfeld_moment_muB": 0.05, "charge_correction_eV": 0.4, "atoms": ["F 0.00 0.00 0.00", "Si -0.84 0.59 -1.46", "Si -0.90 0.64 2.07", "Si 2.25 0.64 0.25", "Si 0.15 -2.33 0.25", "C -0.74 2.42 -1.29", "C 0.15 -0.11 -2.83", "C -2.53 -0.11 -1.29", "C -0.74 2.43 1.79", "C -2.54 -0.11 1.79", "C 1.93 2.43 0.25", "C -1.65 -2.63 0.25", "C 2.83 -0.11 -1.30", "C 1.05 -2.63 -1.30", "C 0.16 -0.11 3.34", "C 2.82 -0.11 1.81", "C 1.05 -2.62 1.81"]}}, "notes_on_the_results": {"doubts": ["Our DFT code warned of replaced_spins in r²SCAN."]}, "run_times": ["r²SCAN relaxation of the host alone in the dipole's cell, with a search for lower electronic states, in our DFT code (576 atoms): 334 s on 16 vCPUs (AMD EPYC).", "a search of a defect's sites and shapes, with the learned potential PET-MAD, 2 runs (576 atoms): 342 to 412 s each on 16 vCPUs (AMD EPYC, Intel Xeon).", "r²SCAN relaxation of the defect in the dipole's cell, with a search for lower electronic states, in our DFT code, 25 runs (576 atoms): 20 to 81 s each on one H100.", "relaxations with a learned potential, and not DFT, 11 runs (576 atoms): 4 to 13 s each on one shared H100.", "r²SCAN relaxation of the host after the guest has left, in the dipole's cell, with a search for lower electronic states, in our DFT code, 5 runs (576 atoms): 20 s each on one H100.", "HSE06 single point of the defect in the dipole's cell, with a search for lower electronic states, in our DFT code, 5 runs (576 atoms): 30 to 32 s each on one H100.", "HSE06 single point of the host alone in the dipole's cell, with a search for lower electronic states, in our DFT code (576 atoms): 31 s on one H100.", "r²SCAN relaxation of carriers that the clean core traps, in the dipole's cell, with a search for lower electronic states, in our DFT code, 4 runs (576 atoms): 308 to 1,838 s each on 16 vCPUs (AMD EPYC).", "HSE06 single point of carriers that the clean core traps, in the dipole's cell, with a search for lower electronic states, in our DFT code (576 atoms): 28 s on one H200.", "HSE06 single point of carriers that the clean core traps, in the dipole's cell, with a search for lower electronic states, in our DFT code (576 atoms): 31 s on one H100.", "dielectric-dependent r²SCAN hybrid single point of the defect in the dipole's cell, with a search for lower electronic states, in our DFT code (576 atoms): 39 s on one H100.", "dielectric-dependent r²SCAN hybrid single point of the host alone in the dipole's cell, with a search for lower electronic states, in our DFT code (576 atoms): 40 s on one H200.", "r²SCAN relaxation of the host alone in the perfect supercell, with a search for lower electronic states, in our DFT code (576 atoms): 245 s on 16 vCPUs (AMD EPYC).", "r²SCAN relaxation of the defect in the perfect supercell, with a search for lower electronic states, in our DFT code, 13 runs (576 atoms): 19 to 47 s each on one H100.", "HSE06 single point of the defect in the perfect supercell, with a search for lower electronic states, in our DFT code, 3 runs (576 atoms): 30 to 32 s each on one H100.", "HSE06 single point of the host alone in the perfect supercell, with a search for lower electronic states, in our DFT code (576 atoms): 29 s on one H200.", "dielectric-dependent r²SCAN hybrid single point of the defect in the perfect supercell, with a search for lower electronic states, in our DFT code (576 atoms): 40 s on one H100.", "dielectric-dependent r²SCAN hybrid single point of the host alone in the perfect supercell, with a search for lower electronic states, in our DFT code (576 atoms): 36 s on one H200."]}